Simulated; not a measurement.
{"material": "amorphous LuYO₃ on 4H-SiC", "family": "amorphous insulators on GaN and silicon carbide", "design": {"channel": "4H-SiC", "host": "Y", "guest": "Lu", "share": 0.5, "nitrogen": 0}, "what": "band alignment of amorphous LuYO₃ on 4H-SiC(0001)", "method": "The line-up is the mean of 10 stacks in r²SCAN, and the insulator's edges are the median of 6 vibrating cells in dielectric-dependent PBE0. All were quenched with the learned potential PET-MAD. The channel's edges are HSE06's, with spin–orbit coupling. The code is our DFT code, but for the channel's lattice and spin–orbit shift and the permittivity, which are VASP's. The interfaces are abrupt, with no interlayer. A stack has a gap if r²SCAN gives it over 0.3 eV at its one k-point. The others are averaged in, and the barriers are unsound if they are the majority. The optical permittivity is from r²SCAN in VASP.", "check_against_measurements": {"summary": "Barriers for holes were compared with 18 photoemission values from three groups, mostly of simple oxides on GaN. A change of insulator within one group's values was 0.63 eV off, against 1.03 eV for predicting no change, but among the metal oxides alone it was hardly better than predicting no change. Barriers for electrons failed the same check (1.6 eV off, no better than no change), and oxynitrides, the interface's own dipole and the other properties are unchecked.", "properties": {"barrier for holes": {"bar": "missed, with an error in a change of 0.63 eV, where 0.5 was allowed and predicting no change gives 1.03", "least_change_taken_as_resolved": "0.65 eV"}}, "failed": {"barrier for electrons": "an error in a change of 1.63 eV, against a bar of 0.50 and 1.60 for predicting no change"}}, "known_limit": "Against 12 measured cases on GaN and SiC, ten of this method's conduction edges were within about 0.8 eV, as often high as low. MgO's was about 3 eV too low, and that of an oxide of Al and Ti 1.5 eV too high. So a change in the barrier for electrons between insulators was no better than predicting none.", "caveats": ["By our own rule, a cell is partly crystallised if its cations' strongest Bragg peak is over half a perfect crystal's. Glassy ones have 0.15 to 0.4 of it, and some lie between.", "The hybrid's gaps of these glasses can miss those of real films by about 2 eV either way. Silica's is 9.9 eV against a measured 8.9 (Afanas'ev and Stesmans, 2000), and MgO's barriers on GaN are 2.3 eV for holes and 0.1 for electrons, against a measured 1.2 and 2.8 (Supardan and colleagues, 2019)."], "percent_of_stacks_with_a_gap": 100.0, "channel_gap_ev": 3.137, "values": {"electron_barrier_ev": -0.113, "hole_barrier_ev": 2.638, "insulator_gap_ev": 5.662, "density_g_cm3": 7.011, "optical_permittivity": 3.696}, "standard_errors_of_sampling": {"electron_barrier_ev": 0.122, "hole_barrier_ev": 0.117, "insulator_gap_ev": 0.088, "density_g_cm3": 0.042, "optical_permittivity": 0.026}, "partly_crystallised_but_counted_with_the_rest": {"stacks": "4 of 10", "cells_of_the_glass": "1 of 6"}, "definitions": "The barrier for holes is the channel's valence edge less the insulator's, and that for electrons is the insulator's conduction edge less the channel's. By our own rule, the glass's valence edge passes over one filled level for every 20 anions, which in oxides usually puts it 0.2 to 0.7 eV under the highest, and with nitrogen can put it further. Its conduction edge passes over up to as many empty levels that are spread over fewer than ten atoms.", "run_times": ["r²SCAN and HSE06 on the channel's crystal in our DFT code (8 atoms): 8 s on 16 vCPUs (Intel Xeon).", "melt, quench and vibrations of the glass with PET-MAD, 6 runs (100 atoms): 643 to 2,662 s each on 4 vCPUs (AMD EPYC, Intel Xeon).", "r²SCAN relaxation of the glass in our DFT code, 6 runs (100 atoms): 148 to 822 s each on 16 vCPUs (AMD EPYC, Intel Xeon).", "levels of the glass in our DFT code, once with HSE06 and twice with dielectric-dependent PBE0, 6 runs (100 atoms): 433 to 948 s each on 16 vCPUs (AMD EPYC, Intel Xeon).", "melt and quench of the insulator on the channel with PET-MAD, 10 runs (270 atoms): 954 to 1,884 s each on 16 vCPUs (AMD EPYC).", "r²SCAN relaxation of the stack in our DFT code, 10 runs (366 atoms): 256 to 1,182 s each on 16 vCPUs (AMD EPYC, Intel Xeon)."]}